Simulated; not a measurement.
{"formula": "C10H10Br2CdN2", "space_group": "Pnnm", "property": "Bader charges", "method": {"name": "r²SCAN+rVV10, with Bader's analysis of the density", "program": "our DFT code", "known_error": "In our tests on over 100 crystals, our DFT code's and VASP's mean charges of an element differed by 0.01 e in the median, and by about 0.3 e at most, in perchlorates, where our DFT code's match a calculation with all the electrons."}, "notes": ["Sites are numbered by element in the order of the structure's list, and are given only where an element's atoms differ by 0.05 e or more.", "A Bader charge is not an oxidation state: in a salt it's usually smaller, and in an alloy it also counts how the atoms share the space.", "Our own script averages the atoms' charges, and gives any maximum of the density on a bond between two like atoms of a non-metal or metalloid to those atoms.", "The remaining notes are on the crystal's structure and ground state.", "The gap in r²SCAN+rVV10 is typically 20 to 30% too narrow, by our tests."], "values": {"mean_charges_e": {"N": -1.33, "H": 0.09, "Cd": 1.15, "C": 0.2, "Br": -0.65}, "charges_of_unlike_sites_e": {"C1": 0.53, "C2": -0.03, "C3": 0.54, "C4": -0.04, "C5": -0.02}, "mean_basin_volumes_Å3": {"N": 14.1, "H": 6.2, "Cd": 16.1, "C": 11.5, "Br": 37.6}}, "structure": {"cell": {"a": 8.423, "b": 18.339, "c": 3.899}, "sites": [["N", "4g", 0.1809, 0.0956, 0], ["H", "4g", -0.001, 0.1701, 0], ["H", "4g", 0.1808, 0.2789, 0], ["H", "4g", 0.3741, 0.0273, 0], ["H", "4g", 0.4272, 0.8717, 0], ["H", "4g", 0.4718, 0.2574, 0], ["Cd", "2a", 0, 0, 0], ["C", "4g", 0.1271, 0.1642, 0], ["C", "4g", 0.2278, 0.2239, 0], ["C", "4g", 0.3375, 0.0839, 0], ["C", "4g", 0.3905, 0.2117, 0], ["C", "4g", 0.4469, 0.1405, 0], ["Br", "4g", 0.3202, 0.4281, 0]], "relaxed_in": "r²SCAN+rVV10", "starting_structure": "a measured one from the Crystallography Open Database"}, "ground_state": {"method": "r²SCAN+rVV10", "program": "our DFT code", "energy_above_hull_meV_per_atom": 186, "magnetic_order": "none"}, "run_times": {"this_property": ["Our DFT code, r²SCAN+rVV10 single point with Bader charges (50 atoms, 64 k-points): 23 s on 16 vCPUs (AMD EPYC)."]}}